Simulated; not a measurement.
{"formula": "Ag3VSe4", "space_group": "P-43m", "property": "refractive index and optical absorption", "method": {"name": "r²SCAN+rVV10 by independent particles, moved to HSE06's gap, without excitons, local fields, phonons or spin–orbit coupling", "program": "dft", "known_error": "In our tests on 54 crystals with direct gaps over 1.2 eV, it missed the refractive index measured below the gap by 3% on average, while Abbe numbers were about a quarter too high, and absorption near the edge was often only half the measured."}, "notes": ["The onsets share the error of HSE06's gap. In our tests on nine compounds of Cu with an early transition metal, HSE06 was usually too wide, by 0.3 eV on average, and in two such oxides of Ag it was within 0.25.", "The remaining notes are on the crystal's structure and ground state.", "r²SCAN+rVV10 puts Cu's and Ag's filled d levels too high, so such a compound's gap is typically 0.6 to 1.1 eV too narrow, and can close."], "caution": "Some of these results are doubtful; see the notes after them.", "values": {"refractive_index_at_long_wavelengths": 2.59, "electronic_permittivity": 6.7, "refractive_index_at_589_nm": 3.36, "abbe_number": null, "onset_of_direct_absorption_at_1_per_μm_eV": 2.04, "onset_above_band_gap_eV": 0.47, "onset_of_direct_absorption_at_10_per_μm_eV": 2.24, "direct_absorption_at_589_nm_per_μm": 3.8, "efficiency_of_an_ideal_solar_cell_0.5_μm_thick_by_direct_absorption_percent": 16.0}, "structure": {"cell": {"a": 6.086}, "sites": [["Ag", "3c", 0, 0.5, 0.5], ["V", "1b", 0.5, 0.5, 0.5], ["Se", "4e", 0.2734, 0.2734, 0.2734]], "relaxed_in": "r²SCAN+rVV10", "starting_structure": "a calculated one, made by putting other elements into a structure from the Materials Project or the Crystallography Open Database and relaxing it with the learned potential PET-OMat"}, "ground_state": {"method": "r²SCAN+rVV10", "program": "dft", "energy_above_hull_meV_per_atom": 66, "magnetic_order": "none"}, "notes_on_the_results": {"notes": ["Every transition is moved up by 0.82 eV, which makes the least direct gap 1.81 eV, as in HSE06. The band gap in HSE06 is 1.57 eV, and without phonons nothing is absorbed between the two.", "The transition across r²SCAN+rVV10's least direct gap, at M, is forbidden or nearly so: its Kane energy 2|p|²/m is under 0.01 eV. The first transition at that point whose mean Kane energy is 1 eV or more lies 2.65 eV higher.", "Up to 9 eV, the mean ε₂, smoothed, has peaks of 7.2 at 2.5 eV, 6.7 at 3.1 eV, 8.2 at 4.6 eV and 5.4 at 7.7 eV.", "Light of 589 nm lies above the direct gap, so the index there is the real part of a complex one, which we haven't tested and which can change fast with the wavelength. The index doesn't rise from 656 nm to 486, where it is 3.02 and 2.74, so it has no Abbe number.", "Sunlight (AM1.5G) offers 26.5 mA/cm² above the band gap of 1.57 eV, of which a film 500 nm thick on a mirror, with no reflection at its front, absorbs 13.8 by direct transitions. With only the radiative loss of a perfect absorber with that gap, a film's efficiency would be 16.0%.", "The remaining notes are on the crystal's structure and ground state.", "The crystal's relaxation began in space group Cmm2 with 8 atoms in the primitive cell, and ended within 0.03 Å of the higher symmetry of space group P-43m."]}, "run_times": {"this_property": ["HSE06 single point with band energies (8 atoms, 108 k-points, bands at 4 k-points): 55 s on 16 vCPUs (AMD EPYC).", "r²SCAN+rVV10 single point with independent-particle optics, 2 runs (8 atoms, 128 k-points): 41 s (1 k-point for the optics, 18 empty bands) and 7.3 min (46 empty bands) on 4 vCPUs (AMD EPYC).", "Together these used 47 vCPU-minutes."]}}